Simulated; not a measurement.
{"fragment": "Rh(acac)(CO)", "formula": "RhC6H7O3", "abbreviations": {"acac": "acetylacetonate, C5H7O2"}, "face": "Rh(100)", "about": "Part of a network of reactions for the thermal atomic layer deposition of Rh on itself. The slab was cut from the crystal at rev-vdW-DF2's lattice (a = 3.811 Å), and is 7.6 Å thick, with its lowest 60% of atoms held. In rev-vdW-DF2 its surface energy is 14% above that of the lowest face that was tried, (111). In rev-vdW-DF2's tests of this slab with Cl, CO and an adatom, a finer k-mesh than the energies' moved an energy of adsorption by up to 0.01 eV (0.6%), a wider cell (where the site was the same) by 0.007 eV (0.4%), and more held layers by 0.02 eV (1.1%), where the percentages are of those energies' mean size.", "method": "Plane-wave PAW DFT. rev-vdW-DF2 made the structures and vibrations, from starts that learned potentials proposed, and r²SCAN+rVV10, optB88-vdW and RPBE are single points on those structures. optB88-vdW is close kin to rev-vdW-DF2, so their agreement shows little, and RPBE has no dispersion, so it binds large fragments too weakly. A star marks what is adsorbed. Each fragment is alone in its cell on a clean face, where a film that grows is crowded and rough. Energies are electronic, with no zero-point energy unless they say so. The slab is Rh125, with its lowest 75 atoms held, in a cell of 1.82 nm² by 25 Å, with a dipole correction. Its k-mesh is 2×2 shifted for structures and 3×3 shifted for energies, which are extrapolated from a Gaussian smearing of 0.2 eV. Each energy had a search for lower electronic states. rev-vdW-DF2's also tested for a magnet, and the other methods have spin only where it found one. Free molecules and solids were relaxed in rev-vdW-DF2 too, in cells and meshes of their own, and each method has one cutoff for them and the slab. Atoms count as bonded within 1.22 times the sum of their covalent radii plus 0.1 Å, and hollows of different stacking aren't told apart. Wavenumbers are with the slab held still, so by the reduced mass the stretch of a bond to one of its atoms is too low, by up to about half where that atom is much the lighter.", "search": "The learned potential PET-MAD relaxed 112 starts, which were made by docking it at random sites. It then tried 96 changes to the lowest. Another learned potential relaxed 144 more starts. DFT relaxed 4 of the proposed structures.", "known_errors": ["Against 9 binding energies of H, O and small molecules on Ru, Rh and Ir, derived from measurements, the mean absolute error was 0.33 eV (29% of the mean size) in rev-vdW-DF2, 0.49 (43%) in r²SCAN+rVV10, 0.33 (29%) in optB88-vdW and 0.29 (25%) in RPBE. In rev-vdW-DF2, all of them were too strong. RPBE's error is mostly that of NH₃ and two alkanes, which it binds too weakly or not at all. In rev-vdW-DF2, 7 differences between them of over 0.2 eV (0.61 on average) were 25% off, and 100% had the right sign. So rev-vdW-DF2 missed our pass mark (0.2 eV and 25%, with differences under 50% off and 85% right in sign). Trends between faces are barely tested. No measured case had a halogen, a precursor or a large ligand, or was on Mo or a compound.", "In all 26 whole reactions that were checked against tabulated enthalpies (of metal halides, carbonyls and RuO₄), all four methods put the way from the gaseous precursor to the film too far uphill, by a mean 1.6 to 1.9 eV a molecule (47% to 57% of the mean size). Their spread doesn't show this error, and how it's shared among the steps is unknown.", "A random 75 early fragments were searched again, about three times as hard and from another seed. In rev-vdW-DF2 that found a state over 0.1 eV lower (3% of a mean formation energy) in 6 of them, by at most 0.8 eV. The larger ones among them had had about 50 to 65 starts on PET-MAD, where later ones have 112."], "first_starts_that_became_something_else_on_PET-MAD": {"Rh(CH3C(O)CC(CH3)O)(CO)* + H*": 3}, "formation_energy_eV": {"reaction": "Rh(solid) + 6 CH4(g) + 3 H2O(g) → Rh(acac)(CO)* + 11.5 H2(g)", "rev-vdW-DF2": 4.93, "r²SCAN+rVV10": 5.3, "optB88-vdW": 4.7, "RPBE": 7.82, "range": "3.12 eV, 55% of their mean size (0.60 eV without RPBE)", "signs": "agree"}, "in_rev-vdW-DF2": {"bonded": "Rh to 4 Rh; C to 1 Rh (×3); O to 1 Rh (×2); C to 2 Rh", "bonds_to_the_slab_Å": {"Rh1–Rh(s)": [2.57, 2.62, 2.67, 2.74], "C6–Rh(s)": [2.19], "O7–Rh(s)": [2.07], "C8–Rh(s)": [2.3, 2.48], "C10–Rh(s)": [2.17], "O15–Rh(s)": [2.01], "C16–Rh(s)": [1.97]}, "own_bonds_Å": {"C2–C6": 1.51, "Rh1–O7": 2.14, "C6–O7": 1.36, "C6–C8": 1.46, "C8–C10": 1.48, "C10–C11": 1.52, "C10–O15": 1.33, "Rh1–C16": 1.96, "C16–O17": 1.18}, "bader_charge_e": -0.75, "bader_charges_e": {"Rh1": 0.28, "C2": 0.02, "C6": 0.51, "O7": -1.0, "C8": -0.12, "C10": 0.6, "C11": 0.02, "O15": -0.98, "C16": 0.8, "O17": -1.08}, "work_function_eV": {"clean": 5.37, "with_it": 5.03}, "d_band_centre_of_the_bonded_atoms_when_clean_eV": -1.69, "largest_move_of_a_slab_atom_Å": 0.16, "wavenumbers_cm-1": "35 78 90 106 121 143 152 166 168 206 214 220 244 266 290 320 372 394 403 412 439 464 511 572 603 809 836 872 941 972 981 987 1093 1152 1209 1233 1335 1340 1361 1401 1404 1413 1415 1792 2890 2904 2945 2957 3021 3028 3059", "poses_and_their_eV_above_it_on_the_structures_mesh": [["Rh to 4 Rh; C to 1 Rh (×3); O to 1 Rh (×2); C to 2 Rh", 0.0], ["Rh to 4 Rh; C to 1 Rh (×2); O to 1 Rh (×2); C to 2 Rh (×2)", 0.09], ["Rh to 4 Rh; C to 1 Rh (×4); O to 1 Rh; O to 2 Rh", 0.1], ["Rh to 4 Rh; C to 1 Rh (×3); O to 1 Rh", 0.16]], "structure_Å": "Rh1 0.00 0.00 1.84; C2 0.22 -3.49 2.97; H3 0.21 -4.59 2.99; H4 0.34 -3.11 4.00; H5 -0.74 -3.13 2.58; C6 1.35 -2.97 2.12; O7 1.40 -1.61 2.02; C8 2.61 -3.70 2.05; H9 2.57 -4.71 2.48; C10 3.96 -3.10 2.09; C11 4.99 -3.79 2.96; H12 4.88 -3.43 4.00; H13 4.88 -4.88 2.94; H14 6.01 -3.52 2.62; O15 4.12 -1.79 1.98; C16 -1.15 1.57 2.11; O17 -1.50 2.16 3.07; Rh(s) -1.34 -1.21 0.01; Rh(s) -1.34 1.56 0.14; Rh(s) 1.43 -1.18 -0.01; Rh(s) 1.40 1.52 0.04; Rh(s) 1.35 -3.88 0.13; Rh(s) 4.10 -3.90 0.07; Rh(s) 4.14 -1.18 0.06"}, "run_times": ["a search for a fragment's poses with the learned potential PET-MAD (142 atoms): 1,943 s on 16 vCPUs (Intel Xeon).", "relaxations with a learned potential, and not DFT (142 atoms): 53 s on one shared H100.", "rev-vdW-DF2 relaxation of a slab, 5 runs (125 to 142 atoms): 209 to 892 s each on 16 vCPUs (AMD EPYC, Intel Xeon).", "a run of the DFT code that needed more memory, 3 runs (125 to 142 atoms): 354 to 912 s each on 16 vCPUs (AMD EPYC, Intel Xeon).", "rev-vdW-DF2 single point on a slab, with a search for lower electronic states, 3 runs (125 to 142 atoms): 759 to 1,073 s each on 32 vCPUs (AMD EPYC, Intel Xeon).", "r²SCAN+rVV10 single point on a slab, with a search for lower electronic states, 2 runs (125 to 142 atoms): 561 to 732 s each on 16 vCPUs (AMD EPYC, Intel Xeon).", "optB88-vdW single point on a slab, with a search for lower electronic states, 2 runs (125 to 142 atoms): 151 to 681 s each on 16 vCPUs (AMD EPYC, Intel Xeon).", "RPBE single point on a slab, with a search for lower electronic states, 2 runs (125 to 142 atoms): 285 to 482 s each on 16 vCPUs (Intel Xeon).", "rev-vdW-DF2 single point on a slab, with a search for lower electronic states (125 atoms): 210 s on 16 vCPUs (Intel Xeon).", "rev-vdW-DF2 force constants of an adsorbate by finite differences in the DFT code, 3 runs (142 atoms): 1,441 to 5,151 s each on 16 vCPUs (AMD EPYC, Intel Xeon)."]}